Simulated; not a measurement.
{"material": "amorphous Mg₀.₇Nb₀.₃O₁.₂₄N₀.₁₄ on GaN", "family": "amorphous insulators on GaN and silicon carbide", "design": {"channel": "GaN", "host": "Mg", "guest": "Nb", "share": 0.3, "nitrogen": 0.1}, "what": "one cell of amorphous Mg₀.₇Nb₀.₃O₁.₂₄N₀.₁₄", "formula": "Mg35Nb15N7O62", "method": "Quenched from the melt with the learned potential PET-MAD, which also gave the vibrations, and relaxed with its cell in r²SCAN (our DFT code). The gap with vibrations is from one snapshot, so its difference from the gap at rest is noisy. A gap is at Γ. It passes over one filled level for every 20 anions, and up to as many empty ones that are spread over fewer than ten atoms. The optical permittivity is from r²SCAN in VASP.", "check_against_measurements": {"summary": "Barriers for holes were compared with 18 photoemission values from three groups, mostly of simple oxides on GaN. A change of insulator within one group's values was 0.63 eV off, against 1.03 eV for predicting no change, but among the metal oxides alone it was hardly better than predicting no change. Barriers for electrons failed the same check (1.6 eV off, no better than no change), and oxynitrides, the interface's own dipole and the other properties are unchecked.", "properties": {"barrier for holes": {"bar": "missed, with an error in a change of 0.63 eV, where 0.5 was allowed and predicting no change gives 1.03", "least_change_taken_as_resolved": "0.65 eV"}}, "failed": {"barrier for electrons": "an error in a change of 1.63 eV, against a bar of 0.50 and 1.60 for predicting no change"}}, "known_limit": "Against 12 measured cases on GaN and SiC, ten of this method's conduction edges were within about 0.8 eV, as often high as low. MgO's was about 3 eV too low, and that of an oxide of Al and Ti 1.5 eV too high. So a change in the barrier for electrons between insulators was no better than predicting none.", "caveats": ["By our own rule, a cell is partly crystallised if its cations' strongest Bragg peak is over half a perfect crystal's. Glassy ones have 0.15 to 0.4 of it, and some lie between.", "The hybrid's gaps of these glasses can miss those of real films by about 2 eV either way. Silica's is 9.9 eV against a measured 8.9 (Afanas'ev and Stesmans, 2000), and MgO's barriers on GaN are 2.3 eV for holes and 0.1 for electrons, against a measured 1.2 and 2.8 (Supardan and colleagues, 2019)."], "quench_ps": 15.0, "partly_crystallised": false, "density_g_cm3": 3.714, "optical_permittivity_zz": 3.569, "gap_ev": {"r2scan": 3.195, "hse06": 4.316, "dielectric_dependent_pbe0": 5.345, "dielectric_dependent_pbe0_with_vibrations": 4.671}, "cations": {"Mg": {"anions_around": 4.771, "median_bond_angstrom": 2.047}, "Nb": {"anions_around": 5.4, "median_bond_angstrom": 1.957}}, "largest_force_left_ev_angstrom": 0.04, "structure_from_learned_potential": {"lattice_angstrom": [[11.428, 0.0, 0.0], [0.0, 11.428, 0.0], [0.0, 0.0, 11.428]], "sites_fractional": [["O", 0.0035, 0.102, 0.025], ["O", 0.4598, 0.6032, 0.9041], ["N", 0.8369, 0.9215, 0.1533], ["O", 0.3429, 0.7546, 0.0907], ["O", 0.4644, 0.398, 0.3811], ["O", 0.2464, 0.8072, 0.3691], ["O", 0.905, 0.0342, 0.7175], ["Nb", 0.7364, 0.3471, 0.6145], ["Nb", 0.2315, 0.1753, 0.8291], ["Nb", 0.8857, 0.7855, 0.2343], ["O", 0.6403, 0.5452, 0.3959], ["N", 0.1373, 0.4356, 0.6197], ["O", 0.3667, 0.5492, 0.5538], ["N", 0.5414, 0.9896, 0.0451], ["Mg", 0.3625, 0.4759, 0.2565], ["O", 0.5854, 0.5393, 0.1325], ["Mg", 0.0189, 0.3402, 0.6938], ["Mg", 0.8037, 0.885, 0.4549], ["Nb", 0.1453, 0.0739, 0.1021], ["Nb", 0.8349, 0.4625, 0.8934], ["O", 0.0765, 0.0386, 0.2608], ["Mg", 0.8984, 0.0586, 0.2555], ["Nb", 0.4157, 0.7953, 0.3102], ["Mg", 0.7763, 0.7106, 0.9582], ["Mg", 0.5041, 0.6779, 0.0538], ["Nb", 0.582, 0.3919, 0.0565], ["Mg", 0.2291, 0.8872, 0.783], ["O", 0.7862, 0.1303, 0.937], ["O", 0.5677, 0.2368, 0.1089], ["Mg", 0.8786, 0.2421, 0.0408], ["Mg", 0.941, 0.5605, 0.128], ["Mg", 0.1203, 0.8768, 0.2865], ["O", 0.738, 0.5866, 0.8202], ["O", 0.8043, 0.6701, 0.1374], ["Nb", 0.0631, 0.0398, 0.656], ["Nb", 0.6598, 0.109, 0.4747], ["Mg", 0.6646, 0.6397, 0.2541], ["O", 0.5535, 0.7629, 0.2133], ["O", 0.6837, 0.1707, 0.6407], ["N", 0.0602, 0.7106, 0.1859], ["Mg", 0.9958, 0.7319, 0.851], ["O", 0.193, 0.4636, 0.3019], ["Mg", 0.7779, 0.6366, 0.651], ["N", 0.7592, 0.3942, 0.0196], ["O", 0.206, 0.5621, 0.0219], ["Mg", 0.4727, 0.1, 0.1958], ["O", 0.2921, 0.2912, 0.5139], ["O", 0.2292, 0.0409, 0.6999], ["O", 0.1794, 0.9085, 0.1123], ["Mg", 0.1593, 0.1552, 0.3612], ["Mg", 0.1772, 0.6336, 0.3293], ["O", 0.9272, 0.5996, 0.9519], ["Mg", 0.9167, 0.1995, 0.4658], ["Mg", 0.3544, 0.4648, 0.9398], ["O", 0.6357, 0.8714, 0.7506], ["O", 0.7601, 0.7639, 0.34], ["O", 0.0046, 0.4039, 0.0819], ["O", 0.4617, 0.789, 0.4695], ["Mg", 0.7847, 0.4502, 0.391], ["O", 0.0014, 0.6381, 0.7083], ["O", 0.3572, 0.2502, 0.7512], ["Mg", 0.8138, 0.1695, 0.7682], ["Mg", 0.5814, 0.8156, 0.5943], ["O", 0.6255, 0.7858, 0.9789], ["O", 0.5697, 0.144, 0.3424], ["O", 0.361, 0.6366, 0.2959], ["O", 0.1375, 0.6562, 0.5055], ["Mg", 0.3575, 0.9354, 0.0696], ["Mg", 0.3361, 0.6852, 0.8321], ["O", 0.4043, 0.9445, 0.2455], ["O", 0.8705, 0.8402, 0.8866], ["O", 0.7441, 0.2866, 0.4521], ["O", 0.2098, 0.0404, 0.9196], ["O", 0.0862, 0.1946, 0.7545], ["Nb", 0.0039, 0.3411, 0.2408], ["O", 0.5439, 0.0799, 0.8318], ["Mg", 0.5721, 0.5313, 0.7939], ["O", 0.8922, 0.2603, 0.625], ["Mg", 0.8077, 0.8921, 0.7342], ["O", 0.3972, 0.4063, 0.1027], ["O", 0.6469, 0.951, 0.5069], ["Nb", 0.1523, 0.5893, 0.6648], ["O", 0.4914, 0.15, 0.5442], ["O", 0.9766, 0.3859, 0.8503], ["O", 0.7557, 0.3484, 0.7817], ["Nb", 0.4215, 0.2462, 0.4271], ["O", 0.5313, 0.3881, 0.9017], ["Mg", 0.6511, 0.8786, 0.128], ["O", 0.3325, 0.1787, 0.3115], ["O", 0.8189, 0.0617, 0.415], ["Mg", 0.2899, 0.2779, 0.1095], ["O", 0.9703, 0.8404, 0.3813], ["Mg", 0.1074, 0.4355, 0.9515], ["O", 0.0712, 0.8771, 0.6694], ["O", 0.5958, 0.6402, 0.627], ["N", 0.563, 0.3988, 0.6238], ["O", 0.0511, 0.2873, 0.4016], ["O", 0.2703, 0.7391, 0.6872], ["O", 0.833, 0.7895, 0.5968], ["O", 0.1421, 0.2326, 0.181], ["Mg", 0.8786, 0.9864, 0.9815], ["Mg", 0.0032, 0.7684, 0.5474], ["Mg", 0.1673, 0.3995, 0.4537], ["Mg", 0.6192, 0.1361, 0.9782], ["O", 0.8059, 0.4885, 0.566], ["Mg", 0.5161, 0.1932, 0.7085], ["O", 0.9119, 0.4818, 0.2863], ["N", 0.8902, 0.2315, 0.2222], ["Nb", 0.5416, 0.9188, 0.887], ["O", 0.1552, 0.768, 0.905], ["O", 0.2257, 0.3047, 0.942], ["Nb", 0.5274, 0.524, 0.52], ["Nb", 0.1836, 0.7188, 0.0629], ["Mg", 0.303, 0.731, 0.5214], ["O", 0.3876, 0.863, 0.87], ["O", 0.3153, 0.1101, 0.0946], ["Mg", 0.3138, 0.3961, 0.6595], ["O", 0.0617, 0.0834, 0.5024], ["O", 0.2605, 0.5233, 0.793]]}, "structure_after_r2scan": {"lattice_angstrom": [[11.202, -0.164, 0.139], [-0.164, 11.558, -0.012], [0.139, -0.012, 11.518]], "sites_fractional": [["O", 0.0036, 0.1025, 0.0274], ["O", 0.4458, 0.616, 0.9082], ["N", 0.8397, 0.9212, 0.1544], ["O", 0.3434, 0.7604, 0.1058], ["O", 0.4648, 0.4023, 0.3742], ["O", 0.2462, 0.8068, 0.3738], ["O", 0.9057, 0.0308, 0.7138], ["Nb", 0.7315, 0.343, 0.6151], ["Nb", 0.2303, 0.1784, 0.8333], ["Nb", 0.8858, 0.7884, 0.2359], ["O", 0.6449, 0.5446, 0.3943], ["N", 0.1451, 0.4284, 0.6221], ["O", 0.3664, 0.5413, 0.5577], ["N", 0.5454, 0.9893, 0.0441], ["Mg", 0.3576, 0.4816, 0.2583], ["O", 0.5864, 0.5454, 0.1278], ["Mg", 0.0204, 0.3331, 0.7002], ["Mg", 0.8091, 0.8872, 0.4567], ["Nb", 0.1461, 0.0751, 0.1025], ["Nb", 0.8326, 0.4628, 0.891], ["O", 0.0795, 0.0429, 0.2641], ["Mg", 0.8984, 0.0647, 0.2511], ["Nb", 0.4177, 0.7989, 0.3167], ["Mg", 0.7783, 0.71, 0.9646], ["Mg", 0.4995, 0.6823, 0.0588], ["Nb", 0.5769, 0.3997, 0.0525], ["Mg", 0.2301, 0.8878, 0.7827], ["O", 0.788, 0.1298, 0.9319], ["O", 0.5542, 0.2419, 0.096], ["Mg", 0.8858, 0.2451, 0.0303], ["Mg", 0.9399, 0.5585, 0.1298], ["Mg", 0.1252, 0.8845, 0.2937], ["O", 0.7404, 0.5912, 0.8245], ["O", 0.8058, 0.6715, 0.1396], ["Nb", 0.0699, 0.0372, 0.6556], ["Nb", 0.6592, 0.1071, 0.4714], ["Mg", 0.6628, 0.6407, 0.2551], ["O", 0.555, 0.7647, 0.2151], ["O", 0.6782, 0.1651, 0.6372], ["N", 0.0571, 0.7115, 0.1924], ["Mg", 0.9984, 0.7275, 0.851], ["O", 0.1869, 0.4681, 0.3031], ["Mg", 0.7895, 0.6302, 0.6541], ["N", 0.7579, 0.3954, 0.0185], ["O", 0.2077, 0.5717, 0.0345], ["Mg", 0.4788, 0.1017, 0.1914], ["O", 0.2851, 0.2784, 0.4908], ["O", 0.2354, 0.0403, 0.7024], ["O", 0.1789, 0.9111, 0.117], ["Mg", 0.1657, 0.1654, 0.3599], ["Mg", 0.173, 0.6352, 0.3328], ["O", 0.9315, 0.5965, 0.9538], ["Mg", 0.9206, 0.1947, 0.4742], ["Mg", 0.3483, 0.4732, 0.9473], ["O", 0.6376, 0.8698, 0.7517], ["O", 0.7589, 0.7656, 0.3435], ["O", 0.0124, 0.4073, 0.0811], ["O", 0.4668, 0.7858, 0.4738], ["Mg", 0.7843, 0.4441, 0.3908], ["O", 0.9906, 0.6298, 0.7084], ["O", 0.3574, 0.2477, 0.7433], ["Mg", 0.8096, 0.1618, 0.7627], ["Mg", 0.5912, 0.8086, 0.595], ["O", 0.6261, 0.7869, 0.9798], ["O", 0.577, 0.1456, 0.335], ["O", 0.3642, 0.6381, 0.3093], ["O", 0.1354, 0.649, 0.5091], ["Mg", 0.3607, 0.9347, 0.0787], ["Mg", 0.3145, 0.6888, 0.8443], ["O", 0.4097, 0.9475, 0.2514], ["O", 0.8756, 0.8382, 0.8879], ["O", 0.7488, 0.2804, 0.4529], ["O", 0.2029, 0.0433, 0.9186], ["O", 0.0863, 0.1906, 0.7557], ["Nb", 0.0028, 0.3404, 0.2352], ["O", 0.5414, 0.0764, 0.8303], ["Mg", 0.5681, 0.5602, 0.8022], ["O", 0.8903, 0.2583, 0.6292], ["Mg", 0.8146, 0.8848, 0.7362], ["O", 0.3942, 0.4151, 0.105], ["O", 0.6471, 0.9507, 0.5065], ["Nb", 0.1477, 0.5808, 0.6696], ["O", 0.486, 0.1468, 0.5319], ["O", 0.973, 0.3796, 0.8544], ["O", 0.7472, 0.3513, 0.7787], ["Nb", 0.4307, 0.2477, 0.4119], ["O", 0.5279, 0.4101, 0.9015], ["Mg", 0.6522, 0.8813, 0.1275], ["O", 0.3458, 0.1894, 0.2896], ["O", 0.8228, 0.0618, 0.413], ["Mg", 0.3027, 0.2735, 0.1104], ["O", 0.9736, 0.8408, 0.3839], ["Mg", 0.1086, 0.4489, 0.9448], ["O", 0.0736, 0.8747, 0.6682], ["O", 0.5978, 0.6333, 0.6335], ["N", 0.5546, 0.3849, 0.6057], ["O", 0.0456, 0.2861, 0.3959], ["O", 0.2674, 0.7296, 0.6896], ["O", 0.8318, 0.7866, 0.5961], ["O", 0.1462, 0.2327, 0.1785], ["Mg", 0.8792, 0.9867, 0.9805], ["Mg", 0.0078, 0.7678, 0.5449], ["Mg", 0.1604, 0.3999, 0.4514], ["Mg", 0.6175, 0.1386, 0.9733], ["O", 0.8031, 0.4838, 0.5651], ["Mg", 0.5062, 0.1716, 0.6982], ["O", 0.9116, 0.4788, 0.2839], ["N", 0.8869, 0.2327, 0.2099], ["Nb", 0.5423, 0.9172, 0.8876], ["O", 0.1557, 0.7702, 0.9104], ["O", 0.2301, 0.3083, 0.9409], ["Nb", 0.5312, 0.5204, 0.5201], ["Nb", 0.181, 0.7257, 0.0711], ["Mg", 0.3066, 0.7179, 0.5237], ["O", 0.384, 0.8639, 0.874], ["O", 0.319, 0.1071, 0.0871], ["Mg", 0.3226, 0.3758, 0.6344], ["O", 0.0692, 0.086, 0.5055], ["O", 0.2235, 0.5335, 0.8165]]}, "run_times": ["r²SCAN and HSE06 on the channel's crystal in our DFT code (4 atoms): 11 s on 16 vCPUs (Intel Xeon).", "melt, quench and vibrations of the glass with PET-MAD, 6 runs (119 atoms): 837 to 2,247 s each on 4 vCPUs (AMD EPYC, Intel Xeon).", "r²SCAN relaxation of the glass in our DFT code, 6 runs (119 atoms): 185 to 485 s each on 16 vCPUs (AMD EPYC, Intel Xeon).", "levels of the glass in our DFT code, once with HSE06 and twice with dielectric-dependent PBE0, 6 runs (119 atoms): 297 to 604 s each on 16 vCPUs (AMD EPYC, Intel Xeon).", "melt and quench of the insulator on the channel with PET-MAD, 10 runs (303 atoms): 1,138 to 1,706 s each on 16 vCPUs (AMD EPYC, Intel Xeon).", "r²SCAN relaxation of the stack in our DFT code, 10 runs (393 atoms): 317 to 903 s each on 16 vCPUs (AMD EPYC, Intel Xeon)."]}